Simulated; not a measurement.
{"formula": "CuCo2(PO4)2", "space_group": "P-1", "property": "relaxed structure and formation energy", "method": {"name": "r²SCAN+U (U = 2.3 eV on Co)", "program": "dft", "known_error": "On oxides and halides with a U in our tests, it missed measured formation enthalpies by 0.03 eV per atom and volumes by 1% on average. Its competing phases and elements may have used any of our builds. Put on one zero, their energies agreed within 0.13 meV per atom in nine of ten, but about one magnetic run in fifty ended in another state."}, "notes": ["A learned potential took the relaxation's first steps, and DFT finished it. No distortion of lower symmetry was looked for, except any that an order of spins or orbitals brings, so the crystal may be unstable against one.", "The hull is built from a list of measured and predicted phases of these elements, in the same method. Most of those were relaxed by a learned potential and then loosely by DFT, which in a few left the potential's cell as it was.", "The energies of the metals with a U, and of O₂, F₂ and Cl₂, each have a shift that is fitted to measured formation enthalpies.", "A label such as O1 counts that element's sites, in the structure's order.", "The formation energy is relative to fcc Cu, Co's fitted energy, black P (measured enthalpies usually start from red P or else from white P, which lies higher) and O₂'s fitted energy.", "Our list of phases has no other structure of this formula, so none was compared.", "r²SCAN binds monovalent Cu in oxides too weakly against divalent Cu and the metal, by about 0.1 eV for each Cu atom in our test against measurement. So it makes Cu₂O unstable against CuO and Cu, though the real one is stable.", "Its gap is called direct or indirect in the zone of the magnetic cell, which is twice as large as the crystal's primitive cell and folds its bands.", "r²SCAN+U can choose the wrong magnetic order, or give one to a crystal that really has none."], "caution": "Some of these results are doubtful; see the notes after them.", "structure": {"cell": {"a": 4.819, "b": 5.241, "c": 6.482, "alpha": 72.38, "beta": 86.6, "gamma": 68.45}, "sites": [["Cu", "1a", 0, 0, 0], ["Co", "2i", 0.289, 0.2486, 0.3171], ["P", "2i", 0.3608, 0.3522, 0.782], ["O", "2i", 0.1546, 0.6584, 0.6684], ["O", "2i", 0.2361, 0.2242, -0.0022], ["O", "2i", 0.3281, 0.6442, 0.1687], ["O", "2i", 0.3969, 0.1552, 0.638]], "relaxed_in": "r²SCAN+U (U = 2.3 eV on Co)", "before_relaxation": {"source": "a calculated one from the Open Quantum Materials Database", "space_group": "P-1", "cell": {"a": 4.755, "b": 5.248, "c": 6.443, "alpha": 72.2, "beta": 85.79, "gamma": 68.63}, "sites": [["Cu", "1a", 0, 0, 0], ["Co", "2i", 0.2884, 0.249, 0.3193], ["P", "2i", 0.3618, 0.3509, 0.7815], ["O", "2i", 0.1602, 0.6587, 0.663], ["O", "2i", 0.2341, 0.2275, 0.0026], ["O", "2i", 0.32, 0.6477, 0.1736], ["O", "2i", 0.3895, 0.149, 0.6412]]}}, "values": {"formation_energy_eV_per_atom": -1.958, "energy_above_hull_meV_per_atom": 0, "band_gap_eV": 1.54, "gap_is_direct": false, "least_direct_gap_eV": 1.65, "density_g_per_cm3": 4.26, "volume_Å3_per_atom": 11.14, "magnetic_order": "antiferromagnetic", "kind_of_order_is_decided_in_this_method": false, "net_moment_μB_per_formula_unit": 0.0, "dimensions_of_bonding": 3, "is_polar": false, "nearest_neighbours_Å": {"P–O": 1.52, "Cu–O": 1.91, "Co–O": 2.01}, "neighbours": {"Cu": "4 O (2 at 1.91 and 2 at 1.99 Å) [CuO₄ square]", "Co": "5 O at 2.01 to 2.15 Å [distorted CoO₅ trigonal bipyramid]", "P": "4 O (1 at 1.52, 2 at 1.55 and 1 at 1.56 Å)", "O1": "1 P at 1.52 Å and 1 Co at 2.01 Å (P–O–Co 118°)", "O2 and O3": "1 P at 1.55 to 1.56 Å, 1 Cu at 1.91 to 1.99 Å and 1 Co at 2.08 to 2.15 Å", "O4": "1 P at 1.55 Å and 2 Co at 2.04 Å"}, "shortest_distances_of_other_pairs_Å": {"Co–Co": 3.08, "Cu–Co": 3.34}, "lowest_mixture_of_other_formulas": [{"formula": "Co3(PO4)2", "space_group": "P2_1/c", "share_of_atoms": 0.667, "formation_energy_eV_per_atom": -2.041, "structure_is_from": "the Materials Project"}, {"formula": "Cu3(PO4)2", "space_group": "P-1", "share_of_atoms": 0.333, "formation_energy_eV_per_atom": -1.758, "structure_is_from": "the Materials Project"}], "energy_above_that_mixture_meV_per_atom": -11}, "notes_on_the_results": {"notes": ["Through its 4 O, Cu shares corners with 4 Co and 4 P. Through its 5 O, Co shares an edge with 1 Co, and corners with 2 Cu and 5 P. Through its 4 O, P shares corners with 2 Cu and 5 Co.", "The relaxed crystal is itself among the listed phases, one from OQMD.", "The magnetic order is undecided, since the lowest states are too close to rank with confidence.", "Occupations of the d shells' natural orbitals, out of 1 for each spin, with U = 2.3 eV on Co: Co, majority 1.00 × 3, 0.99 × 2 and minority 1.00, 0.99, 0.11, 0.08, 0.05.", "The electrons with a U may settle in several states, and this is the lowest that a search found in this cell.", "The crystal has moments on Cu, which has no U, and in our tests on such compounds the gap in r²SCAN+U was typically a third of HSE06's."]}, "run_times": {"relaxation_and_ground_state": ["The learned potential PET-OMat, first guess at the structure, which DFT may not use (13 atoms): 12 s on 4 vCPUs (AMD EPYC).", "r²SCAN+U single point, 11 runs (13 atoms): from 11 s (75 k-points, light settings) to 30 s (75 k-points, spin-polarised, light settings) on 4 vCPUs, summing to 4.1 min.", "r²SCAN+U single point, 28 runs (spin-polarised): from 7 s (26 atoms, 24 k-points, light settings) to 33 s (26 atoms, 176 k-points) on 16 vCPUs (AMD EPYC), summing to 6.3 min.", "r²SCAN+U search for the lowest filling of the orbitals, 2 runs (spin-polarised, light settings): 16 s (26 atoms, 12 k-points) and 46 s (13 atoms, 18 k-points) on 4 vCPUs (AMD EPYC).", "r²SCAN+U relaxation (13 atoms, 75 k-points, spin-polarised, 6 steps): 11 s on 16 vCPUs (AMD EPYC).", "r²SCAN+U single point with band energies, 3 runs (26 atoms, 176 k-points, spin-polarised): from 28 s (bands at 30 k-points) to 64 s (bands at 159 k-points) on 16 vCPUs (AMD EPYC), summing to 2.1 min.", "Together these used 2.6 vCPU-hours."]}}